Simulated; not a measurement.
{"material": "amorphous Hf₇₀Al₂₃Si₇ oxide", "family": "amorphous high-κ oxides", "design": {"base": "Hf", "second": "Al", "second_percent": 23, "third": "Si", "third_percent": 7, "fourth": null, "fourth_percent": 0, "nitrogen": 0}, "nominal_atomic_percent": {"Al": 7.97, "Hf": 24.26, "O": 65.34, "Si": 2.43}, "method": "One cell of this glass, which learned potentials quenched from the melt and DFT then relaxed. One cell's values scatter about the glass's. Springs kept the hot anions from pairing. So fast a quench leaves more disorder than a real glass has, and the composition may really crystallise or unmix. VASP then calculated the cells in r²SCAN+rVV10 at one k-point, without spin. A cell counts as relaxed if no force is over 0.15 eV/Å. A learned potential proposes how the ions follow a strain or a field, and directions in which it slides are pinned. That can leave one cell's modulus a fifth too high. The moduli are Voigt's averages, an upper bound. Neighbours are counted within 1.32 times the cation's usual distance to its three nearest anions, and their means are over the cations. The mean bond length averages each kind of bond's median. The formation energy is from the elements' crystals and molecules, whose runs had their own cutoff and k-meshes, with no correction. The electrons' responses are plain r²SCAN's. The spectrum is of independent electrons on a finer mesh, with the empty bands raised by HSE06's shift. Tauc's line is fitted where α is 30,000 to 200,000 per cm, and no gap is given where it ends well below the cells' lowest transitions. The index is at 633 nm, from ε∞ in a finite field, with that spectrum's dispersion.", "check_against_measurements": {"summary": "Against measurements on dense films and bulk glasses of oxides and oxynitrides, this method's mean error, and its root-mean-square error in a change, were: density 1% low and 5% (45 cases); Young's modulus 18% low and 21% (29 cases); index 1% high and 3% (34 cases); dielectric constant κ 3% low and 37% (76 cases); Tauc gap 13% low and 23% (31 cases, and 1 with no value). Over amorphous materials of all sorts, they were 1% high and 2% for 50 bond lengths, and 1% high and 13% for 53 coordination numbers. No formation energy or thermal conductivity was compared.", "properties": {"density": {"bar": "met", "least_change_taken_as_resolved": "12%"}, "Young's modulus": {"bar": "missed, with an error in a change of 21% (23% among films), against a bar of 11% and 64% for predicting no change", "least_change_taken_as_resolved": "26%"}, "refractive index": {"bar": "missed, with an error in a change of 4.1% among films, against a bar of 3.5% and 19% for predicting no change", "least_change_taken_as_resolved": "7%"}, "dielectric constant κ": {"bar": "missed, with an error in a change of 37% (45% among films), against a bar of 15% and 90% for predicting no change", "least_change_taken_as_resolved": "57%"}, "Tauc gap": {"bar": "missed, with an error in a change of 23%, against a bar of 9% and 39% for predicting no change", "least_change_taken_as_resolved": "26%"}, "mean bond length": {"bar": "missed, with an error in a change of 2.7% among films, against a bar of 2% and 22% for predicting no change", "least_change_taken_as_resolved": "4%"}, "mean coordination number": {"bar": "missed, with an error in a change of 13% (15% among films), against a bar of 10% and 69% for predicting no change", "least_change_taken_as_resolved": "17%"}}}, "atoms_in_the_cell": {"Al": 8, "Hf": 25, "O": 66, "Si": 2}, "density_g_per_cm3": 7.885, "youngs_modulus_gpa": 139.909, "mean_coordination": 5.829, "mean_bond_length_angstrom": 2.036, "formation_energy_ev_per_atom": -3.551, "bulk_modulus_gpa": 116.62, "shear_modulus_gpa": 53.809, "failures": [], "structure_from_the_learned_potential": {"cubic_cell_side_angstrom": 10.702, "positions_angstrom": {"Al": [[4.084, 8.148, 3.392], [1.878, 6.669, 3.582], [3.766, 0.126, 9.861], [5.323, 9.154, 0.742], [5.227, 9.609, 5.49], [3.709, 0.463, 2.713], [0.426, 1.975, 0.307], [9.699, 7.523, 9.488]], "Hf": [[2.137, 4.965, 6.504], [3.678, 3.806, 3.712], [10.154, 8.071, 6.584], [4.047, 3.52, 8.778], [8.355, 6.561, 1.416], [7.222, 9.638, 8.4], [2.54, 8.406, 6.126], [4.569, 6.161, 1.121], [8.224, 8.385, 3.962], [3.288, 1.347, 5.868], [10.57, 10.635, 3.453], [1.062, 5.249, 1.159], [8.751, 1.959, 8.834], [9.523, 2.619, 5.585], [2.625, 7.823, 9.625], [0.648, 10.455, 8.408], [8.225, 5.489, 6.708], [8.571, 2.971, 1.251], [8.722, 10.218, 0.813], [7.015, 4.607, 3.761], [5.272, 6.702, 6.914], [6.327, 2.345, 6.575], [6.748, 4.667, 9.804], [6.784, 0.806, 3.724], [5.815, 1.375, 0.543]], "O": [[10.097, 9.047, 4.594], [8.979, 9.388, 7.464], [2.602, 4.234, 2.064], [0.043, 1.593, 4.426], [0.056, 3.557, 0.981], [0.451, 6.213, 2.749], [8.73, 4.389, 4.977], [1.822, 1.352, 7.457], [4.49, 7.827, 10.423], [10.621, 9.665, 1.503], [4.404, 9.876, 3.682], [0.192, 2.478, 9.326], [5.443, 0.782, 5.432], [8.291, 8.639, 9.991], [0.948, 9.553, 6.621], [7.494, 6.597, 3.334], [4.403, 2.1, 7.29], [5.244, 1.51, 2.465], [7.633, 2.548, 2.988], [6.663, 10.272, 1.38], [4.137, 1.857, 10.029], [6.785, 6.04, 8.174], [0.312, 3.779, 6.691], [1.116, 6.79, 6.29], [2.694, 3.302, 5.566], [4.565, 7.805, 5.196], [5.208, 4.933, 2.742], [3.403, 7.446, 7.699], [4.069, 5.045, 7.236], [2.106, 8.717, 0.627], [6.005, 8.745, 7.122], [5.326, 7.947, 2.075], [9.455, 6.599, 7.975], [8.558, 3.712, 9.933], [7.848, 1.551, 5.35], [8.73, 7.133, 5.561], [1.54, 0.622, 0.065], [5.536, 10.226, 9.761], [2.246, 8.28, 4.163], [2.282, 6.064, 10.487], [6.494, 3.271, 0.647], [9.963, 6.433, 0.151], [6.493, 5.69, 5.653], [3.225, 1.756, 3.848], [8.52, 4.722, 2.151], [4.68, 4.843, 10.163], [2.735, 5.495, 4.599], [6.802, 9.531, 4.62], [0.478, 8.386, 8.961], [10.136, 1.518, 7.305], [6.064, 3.365, 8.443], [7.239, 0.886, 7.94], [9.874, 1.321, 1.402], [2.078, 3.759, 8.3], [6.677, 6.203, 0.457], [9.741, 0.174, 9.624], [3.185, 6.87, 2.41], [7.792, 1.262, 10.631], [3.597, 10.07, 6.25], [8.237, 3.383, 7.244], [4.041, 10.515, 0.966], [5.653, 3.363, 4.859], [8.593, 10.628, 3.091], [8.539, 8.434, 1.958], [1.892, 10.675, 2.571], [2.628, 9.896, 8.935]], "Si": [[1.45, 10.045, 1.126], [0.854, 2.659, 7.821]]}}, "structure_relaxed_by_dft": {"cubic_cell_side_angstrom": 10.683, "positions_angstrom": {"Al": [[4.067, 8.135, 3.384], [1.855, 6.669, 3.601], [3.767, 0.119, 9.836], [5.317, 9.136, 0.742], [5.214, 9.592, 5.483], [3.707, 0.468, 2.708], [0.443, 1.99, 0.314], [9.689, 7.501, 9.467]], "Hf": [[2.13, 4.96, 6.498], [3.68, 3.804, 3.71], [10.135, 8.048, 6.555], [4.042, 3.512, 8.749], [8.327, 6.565, 1.407], [7.217, 9.612, 8.385], [2.54, 8.396, 6.117], [4.517, 6.138, 1.109], [8.203, 8.365, 3.952], [3.286, 1.347, 5.854], [10.569, 10.585, 3.462], [1.052, 5.271, 1.166], [8.719, 1.963, 8.823], [9.505, 2.604, 5.561], [2.621, 7.814, 9.595], [0.631, 10.445, 8.385], [8.214, 5.47, 6.691], [8.566, 2.978, 1.255], [8.71, 10.208, 0.814], [7.0, 4.6, 3.742], [5.269, 6.672, 6.896], [6.321, 2.334, 6.568], [6.727, 4.667, 9.799], [6.774, 0.799, 3.716], [5.799, 1.39, 0.536]], "O": [[10.08, 8.999, 4.588], [8.977, 9.372, 7.459], [2.61, 4.249, 2.054], [0.073, 1.562, 4.439], [0.066, 3.568, 0.985], [0.428, 6.204, 2.769], [8.722, 4.378, 4.956], [1.821, 1.352, 7.444], [4.483, 7.827, 10.39], [10.601, 9.655, 1.508], [4.396, 9.863, 3.678], [0.18, 2.469, 9.317], [5.432, 0.775, 5.424], [8.281, 8.6, 9.978], [0.942, 9.537, 6.604], [7.475, 6.588, 3.32], [4.402, 2.093, 7.278], [5.233, 1.519, 2.46], [7.632, 2.535, 2.982], [6.646, 10.269, 1.393], [4.133, 1.851, 10.002], [6.772, 6.034, 8.156], [0.305, 3.776, 6.676], [1.104, 6.782, 6.248], [2.698, 3.3, 5.566], [4.55, 7.791, 5.189], [5.199, 4.929, 2.732], [3.377, 7.391, 7.677], [4.072, 5.016, 7.229], [2.093, 8.694, 0.621], [5.99, 8.729, 7.11], [5.299, 7.93, 2.068], [9.443, 6.572, 7.96], [8.543, 3.72, 9.914], [7.84, 1.533, 5.34], [8.675, 7.122, 5.561], [1.53, 0.618, 0.045], [5.546, 10.211, 9.75], [2.234, 8.293, 4.152], [2.338, 6.059, 10.505], [6.49, 3.279, 0.66], [9.964, 6.417, 0.157], [6.474, 5.653, 5.634], [3.221, 1.761, 3.837], [8.496, 4.729, 2.142], [4.673, 4.813, 10.153], [2.739, 5.496, 4.602], [6.788, 9.514, 4.615], [0.484, 8.367, 8.942], [10.117, 1.509, 7.295], [6.072, 3.357, 8.429], [7.219, 0.877, 7.923], [9.862, 1.329, 1.378], [2.065, 3.754, 8.301], [6.649, 6.211, 0.451], [9.693, 0.157, 9.597], [3.155, 6.859, 2.416], [7.778, 1.275, 10.625], [3.593, 10.055, 6.252], [8.227, 3.36, 7.216], [4.033, 10.501, 0.962], [5.645, 3.34, 4.843], [8.597, 10.609, 3.092], [8.532, 8.43, 1.957], [1.897, 10.67, 2.558], [2.634, 9.872, 8.906]], "Si": [[1.449, 10.031, 1.117], [0.844, 2.658, 7.811]]}}, "run_times": ["melt and quench on the learned potential PET-MAD-S 1.6 (with VASP's single points, to correct its pressure), 6 runs (98 to 101 atoms): 4,480 to 9,635 s each on 4 vCPUs (AMD EPYC, Intel Xeon).", "r²SCAN+rVV10 relaxation in VASP, 6 runs (98 to 101 atoms): 319 to 516 s each on 16 vCPUs (AMD EPYC).", "r²SCAN response to a field in VASP, 4 runs (98 to 101 atoms): 1,283 to 1,733 s each on 16 vCPUs (AMD EPYC, Intel Xeon).", "r²SCAN+rVV10 force constants in VASP, 4 runs (98 to 101 atoms): 677 to 1,317 s each on 16 vCPUs (AMD EPYC, Intel Xeon).", "r²SCAN+rVV10 elastic constants in VASP, 5 runs (98 to 101 atoms): 812 to 1,976 s each on 16 vCPUs (AMD EPYC, Intel Xeon).", "HSE06 levels in VASP, 4 runs (98 to 101 atoms): 201 to 386 s each on 16 vCPUs (AMD EPYC, Intel Xeon).", "r²SCAN optical spectrum in VASP, 4 runs (98 to 101 atoms): 515 to 937 s each on 16 vCPUs (AMD EPYC, Intel Xeon).", "r²SCAN+rVV10 elastic constants in VASP, with no result: 1,331 s on 16 vCPUs (AMD EPYC)."]}